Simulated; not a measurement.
{"formula": "C11H11N3O6S", "space_group": "Cc", "property": "effective masses", "method": {"name": "r²SCAN+rVV10 without spin–orbit coupling or phonons, as the bare bands' conductivity masses, averaged over each edge's carriers at 300 K", "program": "The DFT code and BoltzTraP2 26.3.1"}, "notes": ["A carrier's mass is the harmonic mean over directions.", "The distance to the next band is the least at one k-point, among the states within 0.1 eV of the edge.", "A density-of-states mass gives the effective density of states at 300 K, and can lie under the conductivity mass where a band isn't parabolic.", "Values are capped at 50 mₑ. A heavier mass is only rough, and the interpolation's noise can make it far too light.", "Coordinates of k are in the reciprocal axes of the conventional cell."], "caution": "Some of these results are doubtful; see the notes after them.", "values": {"electron_mass_mₑ": 15, "electron_masses_by_direction_mₑ": {"at 18° from [101]": 11, "along b": 14, "at 6° from [10−1]": 26}, "electron_density_of_states_mass_mₑ": 12, "effective_density_of_conduction_states_at_300_K_per_cm3": 1e+21, "conduction_bottom_at": "near k = (0.26, 0, −0.19)", "distance_to_the_next_conduction_band_eV": 0.0, "hole_mass_mₑ": "over 50", "hole_masses_by_direction_mₑ": {"at 3° from [101]": "over 50", "along b": "over 50", "at 8° from [10−1]": "over 50"}, "hole_density_of_states_mass_mₑ": 20, "effective_density_of_valence_states_at_300_K_per_cm3": 2.3e+21, "valence_top_at": "Γ", "distance_to_the_next_valence_band_eV": 0.0}, "structure": {"cell": {"a": 8.904, "b": 13.196, "c": 10.811, "beta": 94.07}, "sites": [["C", "4a", 0, 0.0053, 0], ["C", "4a", 0.0364, 0.0922, 0.9354], ["C", "4a", 0.1012, 0.2766, 0.4127], ["C", "4a", 0.1352, 0.2833, 0.5384], ["C", "4a", 0.2488, 0.2211, 0.5907], ["C", "4a", 0.2921, 0.1521, 0.3871], ["C", "4a", 0.3044, 0.4679, 0.8413], ["C", "4a", 0.326, 0.1561, 0.5176], ["C", "4a", 0.3377, 0.4432, 0.2785], ["C", "4a", 0.3848, 0.443, 0.9531], ["C", "4a", 0.4547, 0.3819, 0.3252], ["H", "4a", 0.0141, 0.3211, 0.3636], ["H", "4a", 0.0625, 0.0138, 0.5866], ["H", "4a", 0.0765, 0.337, 0.5928], ["H", "4a", 0.153, 0.215, 0.2466], ["H", "4a", 0.1943, 0.3443, 0.8389], ["H", "4a", 0.2789, 0.222, 0.6895], ["H", "4a", 0.2719, 0.425, 0.1933], ["H", "4a", 0.33, 0.0981, 0.2136], ["H", "4a", 0.3558, 0.3748, 1.0017], ["H", "4a", 0.4514, 0.0555, 0.3374], ["H", "4a", 0.4844, 0.3142, 0.2753], ["O", "4a", 0.0319, 0.4487, 0.0117], ["O", "4a", 0.1281, 0.2331, 0.0932], ["O", "4a", 0.1942, 0.408, 0.7912], ["O", "4a", 0.2347, 0.2274, 0.8922], ["O", "4a", 0.3019, 0.0986, 0.0484], ["O", "4a", 0.4533, 0.0902, 0.6904], ["N", "4a", 0.1766, 0.213, 0.3426], ["N", "4a", 0.36, 0.0962, 0.307], ["N", "4a", 0.4446, 0.095, 0.5767], ["S", "4a", 0.1858, 0.1679, 0.9964]], "relaxed_in": "r²SCAN+rVV10", "starting_structure": "a measured one from the Crystallography Open Database"}, "ground_state": {"method": "r²SCAN+rVV10", "program": "dft", "energy_above_hull_meV_per_atom": 305, "magnetic_order": "none"}, "notes_on_the_results": {"notes": ["The conduction band comes within 0.02 eV of its bottom at Γ too.", "Holes, whose edge lies at Γ: 70 mₑ at 3° from [101], 94 along b and 190 at 8° from [10−1], with a harmonic mean of 99. Their density-of-states mass, with all bands and valleys, is 20.4 mₑ. At the edge's own wavevector, the next band lies 0.03 eV lower. Among the states within 0.1 eV of the edge, that vertical distance falls to zero.", "HSE06 puts the valence top near k = (0.23, 0, −0.19), so the holes' masses may differ from these.", "The remaining notes are on the crystal's structure and ground state.", "Its volume ends 5% smaller than in the measured structure from which it began. The calculation leaves out thermal and zero-point expansion.", "In our tests on crystals of molecules, so narrow a gap in r²SCAN+rVV10 was typically 25 to 40% narrower than HSE06's, which may itself be too narrow."], "on_the_method": {"known_error": "We have no test on crystals of molecules or on bands as narrow as its electrons' and holes', whose masses depend strongly on the functional, and whose real carriers often hop as small polarons."}}, "run_times": {"this_property": ["r²SCAN+rVV10 single point with band energies, 5 runs (64 atoms, 18 k-points): from 8 s (bands at 1 k-point) to 3.7 min (bands at 320 k-points) on 16 vCPUs, summing to 9.1 min.", "BoltzTraP2, band interpolation and Boltzmann transport (64 atoms, 4 bands, 179 irreducible k-points): 3 s on 4 vCPUs (AMD EPYC).", "Together these used 2.4 vCPU-hours."]}}